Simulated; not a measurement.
{"material": "amorphous SiO₂/largely crystalline HfO₂ with an oxide layer of V, at 10.9×10¹⁴ cations/cm²", "family": "thinner and thicker dipole layers between amorphous silica and largely crystalline hafnia", "design": {"dopant": "V", "codopant": null, "share": 50, "cations": 12}, "added_cations_1e14_per_cm2": {"V": 10.88}, "method": "Learned potentials made this structure. NEP89 quenched the two films, and PET-MAD relaxed them, and then, with every mass set to 25 u, melted the middle of the stack at 5000 K, held it at 3200 K for 4.5 ps, cooled it to 1400 K in 9 ps and then to 100 K, and relaxed it. r²SCAN at 500 eV (PAW, Γ point, dipole correction) then relaxed it for up to 12 steps, towards 0.12 eV/Å. Atoms tagged 0 stayed where the potentials put them, and those tagged 2 moved as one body. The undoped stacks' and crystalline oxides' values were calculated beforehand in the DFT code, with the same PAW files. A threshold shift is the vacuum step of a blank, which is the same stack with a layer of HfO₂, less this stack's. Each film's order is measured by the strongest Bragg peak of its outermost 12 cations, which is 1 in a perfect crystal. With only that many atoms, even a glass has a sizeable peak by chance. They are mostly atoms that are held during the melt, so either film can be less ordered nearer the layer. A cell counts only if a chain of bonds to oxygen joins the silica to the hafnia. By our own rule, a bond is within 1.25 times the sum of two covalent radii, or 3.1 Å for Ag, Cd, Hg, Tl, Pb, Bi and Po. This test wasn't applied to the blank's cells, or to those of the check against measurements. The blank's layer has as many cations as this one. What HSE06 adds to the blank is taken from a blank with eight.", "check_against_measurements": "At this dose the method failed its check. With La, Al and Y, mean shifts from the blank were 0.37 V off, where predicting no shift gives 0.29, though the three came out in the measured order. From the stack with no layer, which wasn't the check's zero, they were 0.20 V off. The measured values were interpolated or scaled from other doses, and the other elements and quantities are unchecked at this one. No measured shift was compared for V.", "limits": "There is no silicon channel, gate metal or fixed charge, and the layer was put at the interface by hand. The potentials have no explicit long-range electrostatics. PET-MAD's energies favour large dipoles more than r²SCAN's do, so it probably exaggerates differences between layers. The slab's free faces can set its gap. The melt's height is fixed by an assumed volume for each oxide, which the added thickness mostly repeats.", "zero_of_the_shifts": "The blank only adds HfO₂ to HfO₂, which should shift nothing, yet its vacuum step lies 0.41 ± 0.05 V from that of the stack with no layer, for an unknown cause. So the zero of these shifts is unsure by about that much, and those from the blank were mostly more negative than the measured ones.", "threshold_shift_of_all_cells_V": {"mean": -0.652, "standard_error": 0.079, "cells": 111, "mean_from_the_stack_with_no_layer": -0.259}, "r2SCAN": {"vacuum_step_hafnia_less_silica_eV": -1.791, "slab_gap_eV": 1.58, "highest_filled_state_shares": {"Si": 0.04, "O": 0.94, "Hf": 0.0, "V": 0.01}, "lowest_empty_state_shares": {"Si": 0.03, "O": 0.27, "Hf": 0.0, "V": 0.7}, "threshold_shift_V": -0.77, "largest_force_left_eV_per_angstrom": 0.09, "dopants": {"V": {"effective_coordination_number": 3.9, "oxygen_bond_angstrom": 1.728, "share_of_its_oxygens_on_Si": 0.43, "share_of_its_oxygens_on_Hf": 0.25}}, "strongest_Bragg_peak_of_the_outermost": {"Hf": 1.0, "Si": 0.6}, "fewest_bonds_to_cut_to_part_the_films": 5, "Si_O_Si_bridges": 38, "oxygens_on_one_Si": 20, "O_O_bonds": 0}, "structure_from_the_learned_potentials": {"cell_angstrom": [10.5, 10.5, 32.0], "elements": "Si O O O O O Si Si Si O O Si O O O O Si O Si O O Si Si O O O Si O O Si O O Si Si O Si O Si O O Si Si Si O O O O O Si O O O O O O O O O Si O O O Si O Si O Si O O O Si O Hf Hf Hf O O O O O O O O O O O O Hf Hf Hf O O Hf Hf Hf O Hf Hf O Hf Hf O O O O O Hf O O O Hf Hf O Hf O O O Hf O Hf O O O O O O O O Hf O O O O O O Hf Hf Hf O Hf O O O O V O V O O O O O O O V O V V O V O V O O O O O O O V V O V O O O O O V O O O O O V O", "tags": "111000101110100101011000000101000111100011001001010100101011011010010101222211222112211111121122212121211122111121112212211112222212212122211122111111111111111111111111111111111111111111", "positions_angstrom": [[5.092, 5.645, 14.897], [8.843, 5.244, 10.04], [3.638, 8.031, 9.932], [1.648, 9.165, 5.765], [3.771, 7.743, 5.387], [7.476, 1.032, 6.028], [10.483, 4.27, 15.654], [8.667, 5.42, 8.441], [7.563, 5.11, 11.055], [0.952, 1.485, 12.694], [10.396, 5.376, 14.417], [5.131, 8.196, 6.174], [10.223, 9.71, 12.647], [7.151, 5.95, 8.321], [3.136, 3.356, 7.33], [4.124, 9.662, 14.211], [9.757, 3.975, 6.419], [4.281, 6.985, 14.56], [4.71, 3.02, 7.302], [8.385, 4.827, 12.488], [1.828, 4.328, 9.493], [0.182, 9.459, 6.381], [2.316, 7.725, 6.083], [6.136, 0.165, 8.05], [9.752, 8.157, 6.044], [8.655, 4.036, 7.607], [6.038, 0.501, 6.491], [2.1, 9.953, 11.358], [9.465, 2.635, 5.614], [2.108, 4.773, 11.015], [4.958, 1.707, 6.364], [1.26, 6.576, 5.664], [10.224, 6.617, 6.229], [6.498, 8.087, 11.46], [6.618, 3.878, 10.698], [4.054, 3.328, 12.944], [2.542, 8.004, 12.918], [5.891, 5.716, 7.332], [1.317, 1.88, 8.632], [0.708, 3.971, 7.136], [6.01, 10.479, 9.627], [1.568, 1.923, 14.132], [0.189, 0.71, 8.791], [9.818, 6.382, 7.8], [4.704, 0.708, 10.255], [0.458, 9.828, 7.957], [9.933, 0.17, 5.665], [5.161, 2.377, 12.22], [9.016, 1.282, 6.382], [3.047, 2.59, 13.976], [6.062, 6.858, 6.158], [10.418, 0.526, 10.37], [9.345, 1.273, 8.002], [4.539, 5.926, 8.224], [0.852, 7.889, 10.425], [2.402, 7.455, 7.694], [7.818, 8.72, 12.149], [9.585, 5.311, 5.491], [0.718, 0.161, 11.75], [3.141, 3.733, 11.674], [4.741, 8.423, 7.745], [6.344, 8.991, 10.118], [9.224, 8.5, 12.872], [5.104, 2.772, 8.847], [4.015, 8.177, 13.505], [5.697, 9.625, 5.668], [1.774, 3.389, 8.201], [9.339, 0.81, 19.114], [5.662, 4.224, 6.733], [6.78, 6.519, 11.16], [3.788, 7.325, 8.5], [0.649, 4.597, 11.846], [4.381, 4.43, 26.173], [7.881, 9.683, 26.191], [6.13, 1.766, 25.076], [7.881, 0.651, 24.799], [2.643, 4.513, 22.535], [4.427, 1.812, 21.057], [6.132, 8.389, 26.56], [4.382, 3.178, 24.588], [7.884, 8.432, 24.606], [9.87, 9.773, 22.488], [8.825, 10.219, 16.835], [6.128, 5.578, 26.606], [6.127, 0.332, 26.612], [1.262, 7.323, 20.772], [6.113, 2.033, 22.946], [2.639, 5.792, 20.994], [4.352, 8.637, 22.542], [6.017, 6.18, 21.187], [6.879, 4.596, 18.363], [4.381, 0.65, 24.791], [7.997, 3.399, 22.549], [0.814, 3.426, 22.403], [4.38, 9.685, 26.188], [0.88, 0.652, 24.792], [0.88, 4.432, 26.178], [4.754, 4.892, 18.328], [4.383, 8.43, 24.605], [6.235, 0.684, 21.274], [7.879, 4.43, 26.177], [9.62, 4.461, 22.382], [2.63, 0.335, 26.609], [7.873, 2.078, 21.04], [6.056, 9.793, 22.751], [4.211, 7.186, 21.13], [2.632, 7.02, 25.085], [9.627, 3.138, 26.552], [9.637, 1.971, 22.954], [0.854, 1.867, 21.046], [4.441, 3.324, 22.401], [0.846, 8.37, 22.509], [9.634, 8.391, 26.562], [7.962, 8.507, 22.43], [6.042, 7.248, 22.952], [5.223, 8.199, 12.414], [7.881, 5.906, 24.793], [9.63, 1.769, 25.08], [2.778, 9.05, 16.396], [9.632, 7.022, 25.086], [2.632, 5.579, 26.606], [2.627, 9.766, 22.319], [0.932, 9.903, 20.311], [9.655, 7.329, 22.985], [2.68, 2.021, 22.869], [2.632, 3.139, 26.544], [0.876, 3.178, 24.594], [9.632, 0.334, 26.613], [2.631, 1.768, 25.075], [7.88, 3.179, 24.591], [0.824, 4.801, 16.913], [9.63, 5.579, 26.606], [0.882, 5.903, 24.792], [2.582, 7.241, 23.003], [0.881, 8.429, 24.604], [9.551, 0.786, 21.213], [0.88, 9.685, 26.187], [6.131, 7.021, 25.085], [6.129, 3.137, 26.545], [2.591, 0.844, 21.101], [7.635, 7.208, 20.974], [4.815, 4.512, 13.757], [4.382, 5.904, 24.788], [2.631, 8.391, 26.558], [1.185, 4.272, 18.662], [9.903, 7.076, 12.326], [8.073, 0.499, 18.094], [7.016, 1.211, 10.252], [7.902, 10.035, 21.064], [4.586, 2.883, 18.278], [4.724, 5.159, 16.388], [5.05, 9.168, 17.975], [4.384, 0.846, 16.553], [7.756, 2.16, 17.443], [3.268, 10.294, 15.588], [5.392, 6.757, 19.046], [4.631, 1.197, 18.244], [8.254, 3.788, 17.735], [6.206, 0.804, 19.009], [7.61, 7.468, 15.442], [9.588, 3.912, 18.719], [9.106, 8.451, 17.996], [2.724, 5.31, 18.818], [3.278, 0.66, 19.088], [2.766, 8.253, 18.941], [8.918, 4.2, 16.137], [1.783, 0.634, 15.087], [0.563, 2.949, 14.915], [6.326, 4.537, 22.328], [5.664, 2.289, 10.495], [1.057, 8.541, 19.298], [4.838, 9.534, 20.586], [4.534, 8.365, 19.232], [6.71, 6.053, 14.87], [9.82, 7.717, 19.359], [1.069, 4.482, 20.496], [4.469, 4.656, 20.636], [8.893, 8.105, 14.406], [9.981, 5.441, 12.751], [1.674, 2.804, 18.464], [7.742, 9.173, 18.671], [0.4, 9.028, 17.77], [8.516, 7.172, 16.965], [6.557, 8.606, 15.675], [2.274, 8.11, 11.084], [2.645, 6.212, 11.207]]}, "structure_after_r2SCAN": {"cell_angstrom": [10.5, 10.5, 32.0], "elements": "Si O O O O O Si Si Si O O Si O O O O Si O Si O O Si Si O O O Si O O Si O O Si Si O Si O Si O O Si Si Si O O O O O Si O O O O O O O O O Si O O O Si O Si O Si O O O Si O Hf Hf Hf O O O O O O O O O O O O Hf Hf Hf O O Hf Hf Hf O Hf Hf O Hf Hf O O O O O Hf O O O Hf Hf O Hf O O O Hf O Hf O O O O O O O O Hf O O O O O O Hf Hf Hf O Hf O O O O V O V O O O O O O O V O V V O V O V O O O O O O O V V O V O O O O O V O O O O O V O", "tags": "111000101110100101011000000101000111100011001001010100101011011010010101222211222112211111121122212121211122111121112212211112222212212122211122111111111111111111111111111111111111111111", "positions_angstrom": [[5.141, 5.413, 14.877], [8.852, 5.198, 10.034], [3.634, 7.913, 9.977], [1.648, 9.165, 5.765], [3.771, 7.743, 5.387], [7.476, 1.032, 6.028], [10.482, 3.992, 15.761], [8.667, 5.42, 8.441], [7.575, 4.996, 11.033], [0.962, 1.33, 12.746], [10.318, 5.111, 14.533], [5.131, 8.196, 6.174], [10.23, 9.573, 12.615], [7.151, 5.95, 8.321], [3.136, 3.356, 7.33], [4.256, 9.442, 14.304], [9.757, 3.975, 6.419], [4.33, 6.773, 14.597], [4.71, 3.02, 7.302], [8.393, 4.762, 12.483], [1.819, 4.328, 9.502], [0.182, 9.459, 6.381], [2.316, 7.725, 6.083], [6.136, 0.165, 8.05], [9.752, 8.157, 6.044], [8.655, 4.036, 7.607], [6.038, 0.501, 6.491], [2.109, 9.826, 11.387], [9.465, 2.635, 5.614], [2.089, 4.671, 11.05], [4.958, 1.707, 6.364], [1.26, 6.576, 5.664], [10.224, 6.617, 6.229], [6.513, 7.932, 11.397], [6.677, 3.723, 10.713], [4.04, 3.177, 12.907], [2.632, 7.934, 12.968], [5.891, 5.716, 7.332], [1.317, 1.88, 8.632], [0.708, 3.971, 7.136], [5.972, 10.383, 9.607], [1.616, 1.731, 14.175], [0.189, 0.71, 8.791], [9.818, 6.382, 7.8], [4.662, 0.641, 10.182], [0.458, 9.828, 7.957], [9.933, 0.17, 5.665], [5.144, 2.228, 12.188], [9.016, 1.282, 6.382], [3.057, 2.457, 13.966], [6.062, 6.858, 6.158], [10.458, 0.485, 10.375], [9.345, 1.273, 8.002], [4.539, 5.926, 8.224], [0.863, 7.784, 10.442], [2.402, 7.455, 7.694], [7.944, 8.48, 11.916], [9.585, 5.311, 5.491], [0.729, 0.05, 11.75], [3.137, 3.603, 11.638], [4.741, 8.423, 7.745], [6.261, 8.884, 10.103], [9.251, 8.348, 12.817], [5.104, 2.772, 8.847], [4.111, 7.989, 13.548], [5.697, 9.625, 5.668], [1.774, 3.389, 8.201], [9.524, 0.183, 19.11], [5.662, 4.224, 6.733], [6.702, 6.349, 11.102], [3.788, 7.325, 8.5], [0.645, 4.421, 11.904], [4.549, 3.694, 26.155], [8.05, 8.946, 26.173], [6.299, 1.029, 25.058], [8.049, -0.086, 24.78], [2.811, 3.792, 22.59], [4.597, 1.167, 21.046], [6.301, 7.652, 26.542], [4.55, 2.441, 24.57], [8.053, 7.695, 24.588], [10.003, 9.07, 22.507], [8.879, 9.72, 16.811], [6.297, 4.841, 26.587], [6.296, -0.405, 26.594], [1.39, 6.651, 20.749], [6.288, 1.34, 22.934], [2.806, 5.162, 21.109], [4.537, 7.961, 22.542], [6.191, 5.511, 21.133], [6.955, 4.08, 18.528], [4.549, -0.087, 24.773], [8.172, 2.705, 22.541], [0.992, 2.718, 22.401], [4.549, 8.948, 26.17], [1.049, -0.085, 24.774], [1.049, 3.695, 26.16], [4.85, 4.392, 18.267], [4.552, 7.693, 24.586], [6.407, 0.022, 21.273], [8.048, 3.693, 26.158], [9.804, 3.75, 22.396], [2.799, -0.402, 26.591], [8.051, 1.393, 21.029], [6.225, 9.094, 22.735], [4.385, 6.572, 21.091], [2.801, 6.284, 25.067], [9.796, 2.402, 26.533], [9.808, 1.257, 22.938], [1.04, 1.176, 21.027], [4.619, 2.665, 22.389], [0.995, 7.688, 22.484], [9.802, 7.654, 26.543], [8.139, 7.811, 22.413], [6.206, 6.525, 22.922], [5.341, 8.042, 12.481], [8.05, 5.169, 24.775], [9.798, 1.032, 25.062], [2.767, 8.761, 16.39], [9.801, 6.285, 25.068], [2.801, 4.842, 26.588], [2.792, 9.054, 22.349], [1.043, 9.186, 20.4], [9.823, 6.62, 22.96], [2.854, 1.297, 22.865], [2.8, 2.402, 26.526], [1.045, 2.442, 24.576], [9.8, -0.403, 26.595], [2.799, 1.031, 25.056], [8.049, 2.442, 24.573], [0.826, 4.524, 17.023], [9.799, 4.842, 26.588], [1.051, 5.166, 24.774], [2.725, 6.479, 22.951], [1.05, 7.692, 24.586], [9.722, 0.09, 21.214], [1.049, 8.948, 26.169], [6.3, 6.284, 25.066], [6.298, 2.4, 26.527], [2.767, 0.151, 21.129], [7.802, 6.556, 20.926], [4.819, 4.354, 13.694], [4.551, 5.167, 24.769], [2.799, 7.654, 26.54], [1.307, 3.804, 18.684], [10.049, 6.914, 12.474], [8.216, -0.048, 18.12], [6.983, 1.077, 10.278], [8.063, 9.359, 21.059], [4.691, 2.389, 18.349], [4.837, 4.806, 16.347], [5.114, 8.629, 17.985], [4.532, 0.424, 16.642], [7.902, 1.655, 17.568], [3.331, 10.017, 15.645], [5.504, 6.208, 19.01], [4.743, 0.7, 18.335], [8.347, 3.293, 17.866], [6.331, 0.225, 19.032], [7.638, 7.21, 15.399], [9.69, 3.428, 18.815], [9.261, 7.862, 17.971], [2.867, 4.782, 18.824], [3.348, 0.122, 19.093], [2.862, 7.667, 18.901], [8.939, 3.778, 16.266], [1.911, 0.44, 15.104], [0.611, 2.714, 14.999], [6.514, 3.841, 22.258], [5.652, 2.193, 10.47], [1.183, 7.888, 19.295], [4.923, 8.949, 20.589], [4.635, 7.79, 19.228], [6.756, 5.81, 14.796], [10.009, 6.945, 19.212], [1.271, 3.838, 20.528], [4.58, 4.052, 20.679], [8.754, 8.056, 14.324], [10.002, 5.266, 12.844], [1.739, 2.352, 18.301], [7.926, 8.572, 18.681], [0.48, 8.544, 17.83], [8.68, 6.731, 16.778], [6.569, 8.257, 15.862], [2.276, 7.984, 11.13], [2.598, 6.106, 11.357]]}, "notes_on_the_results": {"note": "This is one small cell. Its step scatters from cell to cell by 0.6 to 1.2 V, depending on the layer, so only the mean of many is a prediction. A state's shares are as the DFT code divides it among the atoms, and another division would give other shares. In 27 of the 111 cells in the mean, cutting 3 bonds or fewer would part the two films. The other 84 have a mean shift of −0.61 ± 0.08 V."}, "run_times": ["melt and quench of 2 cells with the learned potential PET-MAD, 64 runs (186 atoms): 2,496 to 8,073 s each on 4 vCPUs (AMD EPYC, Intel Xeon).", "r²SCAN relaxation, 127 runs (186 atoms): 136 to 1,476 s each on 16 vCPUs (AMD EPYC, Intel Xeon).", "HSE06 single point, 4 runs (186 atoms): 783 to 1,793 s each on 16 vCPUs (AMD EPYC, Intel Xeon)."]}